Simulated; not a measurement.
{"formula": "CaMo(PO4)2", "space_group": "C2/m", "property": "refractive index and optical absorption", "method": {"name": "r²SCAN+U by independent particles, moved to HSE06's gap, without excitons, local fields, phonons or spin–orbit coupling", "program": "dft", "known_error": "We have no test on magnets, and in our tests on 54 other crystals with direct gaps over 1.2 eV, it missed the refractive index measured below the gap by 3% on average."}, "notes": ["Those differ slightly, which adds to the error of any difference between the runs, and can by itself fail a check.", "In a magnet one shift for all transitions is crude, and those within an ion's own shell, which colour many such crystals, are missing.", "The onsets share the error of HSE06's gap. In our one test on a magnet of a 4d or 5d metal HSE06's gap was about 2 eV wider than the measured one, and in 44 magnetic insulators of 3d metals it missed by 0.7 eV on average.", "The remaining notes are on the crystal's structure and ground state.", "The gap in r²SCAN+U may be too narrow, but a U on Mo or W can also open a gap in a crystal that is really a metal.", "r²SCAN+U can choose the wrong magnetic order, or give one to a crystal that really has none."], "caution": "Some of these results are doubtful; see the notes after them.", "structure": {"cell": {"a": 7.965, "b": 5.324, "c": 7.108, "beta": 91.97}, "sites": [["Ca", "2a", 0, 0, 0], ["Mo", "2c", 0, 0, 0.5], ["P", "4i", 0.3632, 0, 0.7308], ["O", "4i", 0.2425, 0, 0.5548], ["O", "4i", 0.281, 0, 0.9169], ["O", "8j", 0.0267, 0.2601, 0.2862]], "relaxed_in": "r²SCAN+U (U = 2.7 eV on Mo)", "starting_structure": "a calculated one from the Open Quantum Materials Database"}, "values": {"refractive_index_at_long_wavelengths": 1.84, "electronic_permittivity": 3.38, "refractive_index_at_589_nm": 1.9, "refractive_index_at_589_nm_by_polarisation": {"along b": 1.83, "at 13° from c": 1.85, "at 15° from a": 2.02}, "birefringence_at_long_wavelengths": 0.135, "birefringence_at_589_nm": 0.19, "abbe_number": null, "onset_of_direct_absorption_at_1_per_μm_eV": 3.06, "onset_above_band_gap_eV": 1.06, "onset_of_direct_absorption_at_10_per_μm_eV": 3.76, "direct_absorption_at_589_nm_per_μm": 0.48, "efficiency_of_an_ideal_solar_cell_0.5_μm_thick_by_direct_absorption_percent": 5.8}, "ground_state": {"method": "r²SCAN+U", "program": "dft", "energy_above_hull_meV_per_atom": 5, "magnetic_order": "antiferromagnetic"}, "notes_on_the_results": {"notes": ["Every transition is moved up by 0.41 eV, which makes the least direct gap 2.00 eV, as in HSE06. That is also its band gap.", "The transition across r²SCAN+U's least direct gap is forbidden or nearly so: its Kane energy 2|p|²/m is under 0.01 eV. No transition at that point up to 3.0 eV higher has a mean Kane energy of 1 eV.", "Direct absorption that is under 1 per μm, but can still matter in a thick piece, begins at the least direct gap of 2.00 eV.", "Some polarisation reaches 1 per μm at 2.07 eV, but from 2.21 to 2.71 eV none does, and only at 3.21 eV do they all. The first polarisation lies at 21° from a and the last at 42° from a, 33° apart. In between, the strongest absorption falls back to 0.00 per μm, at 2.52 eV.", "Up to 9 eV, the mean ε₂, smoothed by 0.1 eV, has peaks of 1.9 at 4.1 eV, 1.7 at 5.4 eV and 1.9 at 7.4 eV.", "Light of 589 nm lies above the direct gap, so the index there is the real part of a complex one, which we haven't tested and which can change fast with the wavelength. The mean index rises by 0.0446 from 656 to 486 nm, for an Abbe number of 20.1, which doesn't count, since the crystal absorbs at or near those wavelengths.", "Sunlight (AM1.5G) offers 14.7 mA/cm² above the band gap of 2.00 eV, of which a film 500 nm thick on a mirror, with no reflection at its front, absorbs 3.8. With only the radiative loss of a perfect absorber with that gap, a film's efficiency would be 5.8%.", "A weaker band lies below the main absorption, and the onset at 1 per μm may be either's.", "HSE06 can hold up moments and open a false gap in a compound of a 4d or 5d metal that is really a metal, as many ruthenates and molybdates are."]}, "run_times": {"this_property": ["HSE06 single point (24 atoms, 32 k-points, spin-polarised): 52 s on 16 vCPUs (AMD EPYC).", "PBEsol+U single point, 2 runs (24 atoms, 12 k-points, spin-polarised): 12 to 16 s each on 4 vCPUs (AMD EPYC).", "PBEsol+U search for the lowest filling of the orbitals (24 atoms, 12 k-points, spin-polarised, light settings): 47 s on 4 vCPUs (AMD EPYC).", "HSE06 single point (24 atoms, 32 k-points, spin-polarised): 5.5 min on 16 vCPUs (AMD EPYC).", "r²SCAN+U single point with independent-particle optics (24 atoms, 144 k-points, 72-point k-mesh for the optics, 170 bands, k·p interpolation between the k-points, spin-polarised): 98 s on 16 vCPUs (AMD EPYC).", "r²SCAN+U single point with independent-particle optics (24 atoms, 144 k-points, 1 k-point for the optics, 54 empty bands, spin-polarised): 67 s on 16 vCPUs (AMD EPYC).", "Together these used 2.5 vCPU-hours."]}}